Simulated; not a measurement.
{"formula": "RbCuAuBr6", "space_group": "P1", "property": "electric field gradients and quadrupole couplings", "method": {"name": "r²SCAN+U+rVV10 (U = 3 eV on Cu)", "program": "dft", "known_error": "These runs use the DFT code's usual PAW data, as the ground state did."}, "notes": ["The gradients are for atoms at rest. Vzz is the tensor's principal value of largest size. A coupling is the size of eQVzz/h, for the isotope's tabulated quadrupole moment Q (Stone, IAEA, INDC(NDS)-0833, 2021). A site's number counts its element's sites in the structure's order.", "Spin–orbit coupling is left out, which can move the gradients at and beside Au. In our tests it moved some heavy elements' by next to nothing, and Bi's in Bi₂Se₃ by over half.", "The gradients are those of the magnetic state, whose order, uneven filling of the orbitals or slight distortion can give a site a gradient or an asymmetry that the structure's symmetry forbids. Where it makes a site's atoms differ, the largest is given. An NQR line leaves out the hyperfine field of that order, which would split it.", "The remaining notes are on the crystal's structure and ground state.", "In our tests on five chlorides and bromides, the gap in r²SCAN with a U was up to 1.5 eV too narrow.", "r²SCAN+U+rVV10 can choose the wrong magnetic order, or give one to a crystal that really has none.", "Where Cu is beyond divalent, the gap and the moments can be false: r²SCAN with a U gave both to LaCuO₃, whose films are paramagnetic metals (Wang et al., arXiv:2504.07369, 2025)."], "caution": "Some of these results are doubtful; see the notes after them.", "structure": {"cell": {"a": 5.914, "b": 6.236, "c": 8.275, "alpha": 92.13, "beta": 93.06, "gamma": 111.51}, "sites": [["Rb", "1a", 0, 0, 0], ["Cu", "1a", 0.7675, 0.4513, 0.2463], ["Au", "1a", 0.4308, 0.5237, 0.5668], ["Br", "1a", 0.1794, 0.5965, 0.1866], ["Br", "1a", 0.4293, 0.1924, 0.3863], ["Br", "1a", 0.4595, 0.8498, 0.7489], ["Br", "1a", 0.6073, 0.329, -0.0223], ["Br", "1a", 0.8257, 0.7471, 0.4597], ["Br", "1a", 1.0349, 0.3047, 0.6595]], "relaxed_in": "r²SCAN+U+rVV10 (U = 3 eV on Cu)", "starting_structure": "a calculated one from the Alexandria database"}, "values": {"sites": {"Rb": {"Vzz_1e21_V_per_m2": 3.18, "asymmetry": 0.64, "isotope": "87Rb", "quadrupole_coupling_size_MHz": 10.3, "highest_NQR_line_MHz": 5.48}, "Cu": {"Vzz_1e21_V_per_m2": -8.76, "asymmetry": 0.24, "isotope": "63Cu", "quadrupole_coupling_size_MHz": 46.6, "highest_NQR_line_MHz": 23.5}, "Au": {"Vzz_1e21_V_per_m2": -2.59, "asymmetry": 0.74, "Vzz_axis": "at 15° to its shortest bond (to Br)", "isotope": "197Au", "quadrupole_coupling_size_MHz": 34.3, "highest_NQR_line_MHz": 18.6}, "Br1": {"Vzz_1e21_V_per_m2": 32.7, "asymmetry": 0.26, "isotope": "79Br", "quadrupole_coupling_size_MHz": 244, "highest_NQR_line_MHz": 124}, "Br2": {"Vzz_1e21_V_per_m2": 38.3, "asymmetry": 0.97, "isotope": "79Br", "quadrupole_coupling_size_MHz": 286, "highest_NQR_line_MHz": 164}, "Br3": {"Vzz_1e21_V_per_m2": 67.1, "asymmetry": 0.07, "isotope": "79Br", "quadrupole_coupling_size_MHz": 501, "highest_NQR_line_MHz": 251}, "Br4": {"Vzz_1e21_V_per_m2": 30.6, "asymmetry": 0.44, "isotope": "79Br", "quadrupole_coupling_size_MHz": 228, "highest_NQR_line_MHz": 118}, "Br5": {"Vzz_1e21_V_per_m2": 38.8, "asymmetry": 0.87, "isotope": "79Br", "quadrupole_coupling_size_MHz": 290, "highest_NQR_line_MHz": 162}, "Br6": {"Vzz_1e21_V_per_m2": 65.7, "asymmetry": 0.11, "isotope": "79Br", "quadrupole_coupling_size_MHz": 491, "highest_NQR_line_MHz": 246}}}, "ground_state": {"method": "r²SCAN+U+rVV10", "program": "dft", "energy_above_hull_meV_per_atom": 72, "magnetic_order": "ferromagnetic", "kind_of_order_is_decided_in_this_method": false}, "notes_on_the_results": {"notes": ["By Löwdin's projections in the DFT code, Au's d orbitals hold 9.38 electrons, and dxy + dx²−y² − (dxz + dyz)/2 − dz² is +0.25, with z along the axis of Vzz. These counts move charge from anions to cations, so they compare only between sites with like neighbours, and to about 0.03 electron. A positive imbalance makes Vzz more positive, but uneven p orbitals, which aren't counted, often outweigh it.", "The gradient at Au is less sure than the known error says. Those of linear gold(I) were 11 to 38% too small, and those of square-planar gold(III) up to 1.9 mm/s off, most of all where the measured one is near zero.", "Where the asymmetry is near 1, Vzz's sign and axis say little.", "The remaining notes are on the crystal's structure and ground state.", "The crystal's relaxation moved far from the starting structure.", "The magnetic order is undecided, since the lowest states are too close to rank with confidence.", "The gap depends on the order: in r²SCAN+U+rVV10 and on the same k-points, another state, with opposed spins and no net moment, has a gap that is 0.07 eV wider.", "The electrons with a U may settle in several states, and this is the lowest that a search found in this cell."]}, "run_times": {"this_property": ["r²SCAN+U+rVV10 single point with electric field gradients (9 atoms, 168 k-points, spin-polarised): 1.9 min on 4 vCPUs (Intel Xeon).", "r²SCAN+U+rVV10 single point (9 atoms, 168 k-points, spin-polarised): 1.9 min on 16 vCPUs (Intel Xeon).", "Together these used 38 vCPU-minutes."]}}